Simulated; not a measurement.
{"formula": "C16H11BrO2", "space_group": "P-1", "property": "spin–orbit splittings at the band edges", "method": {"name": "r²SCAN with spin–orbit coupling", "program": "dft", "known_error": "In our tests on 11 semiconductors with no atom heavier than tellurium, r²SCAN's split-off energies were typically 5% under the measured ones (in Carrier and Wei, arXiv:cond-mat/0403409), while its gaps are usually too narrow, and its spin splittings have had only one test against measurement (Sakano et al., arXiv:1205.3005)."}, "notes": ["The bands, and so the gap, were made self-consistent with spin–orbit coupling, with no atom moved.", "The crystal has an inversion, which with time reversal keeps every level twofold, so no band's spins are split.", "Coordinates of k are in the reciprocal axes of the conventional cell.", "The remaining notes are on the crystal's structure and ground state.", "In a crystal of molecules, the gap in r²SCAN+rVV10 was typically 35 to 45% narrower than by G₀W₀ in our tests."], "structure": {"cell": {"a": 7.406, "b": 8.113, "c": 11.174, "alpha": 90.32, "beta": 96.6, "gamma": 114.86}, "sites": [["C", "2i", 0.0648, 0.3106, 0.4005], ["C", "2i", 0.0858, 0.8325, 0.4239], ["C", "2i", 0.0987, 0.1782, 0.6296], ["C", "2i", 0.0997, 0.7669, 0.5372], ["C", "2i", 0.1173, 0.1109, 0.7533], ["C", "2i", 0.1735, 0.2544, 0.8526], ["C", "2i", 0.1848, 0.4236, 0.8438], ["C", "2i", 0.2477, 0.3193, 0.4538], ["C", "2i", 0.2379, 0.5423, 0.9496], ["C", "2i", 0.2482, 0.7191, 0.9474], ["C", "2i", 0.2683, 0.2958, 0.0685], ["C", "2i", 0.2646, 0.2534, 0.5669], ["C", "2i", 0.283, 0.4794, 0.0614], ["C", "2i", 0.3024, 0.8284, 0.0526], ["C", "2i", 0.3406, 0.5921, 0.1672], ["C", "2i", 0.3504, 0.7655, 0.1628], ["H", "2i", 0.024, 1.0019, 0.2308], ["H", "2i", 0.0508, 0.3601, 0.3116], ["H", "2i", 0.1548, 0.4689, 0.756], ["H", "2i", 0.2177, 0.8953, 0.3783], ["H", "2i", 0.2314, 0.0574, 0.7616], ["H", "2i", 0.2151, 0.7696, 0.8619], ["H", "2i", 0.3087, 0.9641, 0.0506], ["H", "2i", 0.3773, 0.3753, 0.4055], ["H", "2i", 0.3778, 0.5397, 0.2507], ["H", "2i", 0.3963, 0.8545, 0.2439], ["H", "2i", 0.4073, 0.2567, 0.6057], ["O", "2i", 0.2113, 0.191, 0.9613], ["O", "2i", 0.2994, 0.225, 0.1592], ["Br", "2i", 0.3539, 0.7893, 0.612]], "relaxed_in": "r²SCAN+rVV10", "starting_structure": "a measured one from the Crystallography Open Database"}, "values": {"r²SCAN_gap_without_the_coupling_eV": 2.85, "r²SCAN_gap_with_the_coupling_eV": 2.85, "valence_top_at": "zone-boundary point k = (0, 0.5, 0)", "conduction_bottom_at": "zone-boundary point k = (0, 0.5, 0)", "valence_spin_splitting_meV": 0, "valence_spin_splitting_coefficient_α_eV_Å": 0, "conduction_spin_splitting_meV": 0, "conduction_spin_splitting_coefficient_α_eV_Å": 0}, "ground_state": {"method": "r²SCAN+rVV10", "program": "dft", "energy_above_hull_meV_per_atom": 206, "magnetic_order": "none"}, "notes_on_the_results": {"notes": ["Without the coupling, neither edge is a threefold level that lies clear of the other bands, so no split-off energy is given."]}, "run_times": {"this_property": ["r²SCAN single point, 2 runs (60 atoms): 11 s (18 k-points) and 25 s (75 k-points) on 16 vCPUs (Intel Xeon).", "r²SCAN single point with band energies, 2 runs (60 atoms, 18 k-points): 21 s (bands at 24 k-points) and 59 s (bands at 96 k-points) on 16 vCPUs (Intel Xeon).", "r²SCAN+SOC single point with band energies (60 atoms, 18 k-points, with a search for the band edges over many further k-points): 50 s on 16 vCPUs (Intel Xeon).", "Together these used 44 vCPU-minutes."]}}